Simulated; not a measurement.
{"formula": "Ca2Pt3Ge5", "space_group": "Cmc2_1", "property": "Bader charges", "method": {"name": "r²SCAN, with Bader's analysis of the density", "program": "our DFT code", "known_error": "In our tests on over 100 crystals, our DFT code's and VASP's mean charges of an element differed by 0.01 e in the median, and by about 0.3 e at most, in perchlorates, where our DFT code's match a calculation with all the electrons."}, "notes": ["Sites are numbered by element in the order of the structure's list, and are given only where an element's atoms differ by 0.05 e or more.", "A Bader charge is not an oxidation state: in a salt it's usually smaller, and in an alloy it also counts how the atoms share the space.", "Our own script averages the atoms' charges, and gives any maximum of the density on a bond between two like atoms of a non-metal or metalloid to those atoms.", "Electrons between the atoms, as in an electride, count as an atom's unless the density has a maximum there.", "The values leave out spin–orbit coupling."], "values": {"mean_charges_e": {"Ca": 1.38, "Pt": -1.19, "Ge": 0.16}, "charges_of_unlike_sites_e": {"Pt1": -1.23, "Pt2": -1.1, "Pt3": -1.24, "Ge1": 0.15, "Ge2": 0.27, "Ge3": 0.08, "Ge4": 0.29, "Ge5": 0.02}, "mean_basin_volumes_Å3": {"Ca": 12.5, "Pt": 23.5, "Ge": 17.5}}, "structure": {"cell": {"a": 4.279, "b": 24.761, "c": 6.916}, "sites": [["Ca", "4a", 0, 0.0197, 0], ["Ca", "4a", 0, 0.3238, 0.0105], ["Pt", "4a", 0, 0.1067, 0.7305], ["Pt", "4a", 0, 0.2794, 0.5202], ["Pt", "4a", 0, 0.4438, 0.7853], ["Ge", "4a", 0, 0.1014, 0.3637], ["Ge", "4a", 0, 0.2055, 0.8102], ["Ge", "4a", 0, 0.2077, 0.2276], ["Ge", "4a", 0, 0.3831, 0.4736], ["Ge", "4a", 0, 0.4522, 0.1646]], "relaxed_in": "r²SCAN", "starting_structure": "a calculated one from the Alexandria database"}, "ground_state": {"method": "r²SCAN", "program": "our DFT code", "energy_above_hull_meV_per_atom": 31, "magnetic_order": "none"}, "notes_on_the_results": {"notes": ["The remaining notes are on the crystal's structure and ground state.", "Another structure of this formula, one from OQMD in space group Ibam, lies 28 meV per atom below the crystal."]}, "run_times": {"this_property": ["Our DFT code, r²SCAN single point with Bader charges (20 atoms, 288 k-points): 64 s on 16 vCPUs (Intel Xeon)."]}}